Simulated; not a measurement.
{"formula": "Ca4Ag2AuZn", "space_group": "R-3m", "property": "electric field gradients and quadrupole couplings", "method": {"name": "r²SCAN", "program": "dft", "known_error": "These runs use's own PAW data, which differ from the ground state's."}, "notes": ["The gradients are for atoms at rest. Vzz is the tensor's principal value of largest size. A coupling is the size of eQVzz/h, for the isotope's tabulated quadrupole moment Q (Stone, IAEA, INDC(NDS)-0833, 2021). A site's number counts its element's sites in the structure's order.", "Spin–orbit coupling is left out, which can move the gradients at and beside Au. In our tests it moved some heavy elements' by next to nothing, and Bi's in Bi₂Se₃ by over half."], "caution": "Some of these results are doubtful; see the notes after them.", "values": {"sites": {"Ca1": {"Vzz_1e21_V_per_m2": -0.1, "asymmetry": 0.0, "isotope": "43Ca", "quadrupole_coupling_size_MHz": 0.103, "highest_NQR_line_MHz": 0.022}, "Ca2": {"Vzz_1e21_V_per_m2": 0.15, "asymmetry": 0.0, "isotope": "43Ca", "quadrupole_coupling_size_MHz": 0.147, "highest_NQR_line_MHz": 0.031}, "Ag": {"Vzz_1e21_V_per_m2": 0.39, "asymmetry": 0.0}, "Au": {"Vzz_1e21_V_per_m2": 1.8, "asymmetry": 0.0, "Vzz_axis": "along c (towards a neighbouring Ca)", "isotope": "197Au", "quadrupole_coupling_size_MHz": 23.8, "highest_NQR_line_MHz": 11.9}, "Zn": {"Vzz_1e21_V_per_m2": -0.18, "asymmetry": 0.0, "isotope": "67Zn", "quadrupole_coupling_size_MHz": 0.534, "highest_NQR_line_MHz": 0.16}}}, "structure": {"cell": {"a": 5.169, "c": 25.296}, "sites": [["Ca", "6c", 0, 0, 0.123], ["Ca", "6c", 0, 0, 0.3732], ["Ag", "6c", 0, 0, 0.2468], ["Au", "3a", 0, 0, 0], ["Zn", "3b", 0, 0, 0.5]], "relaxed_in": "r²SCAN", "starting_structure": "a calculated one from the Alexandria database"}, "ground_state": {"method": "r²SCAN", "program": "dft", "energy_above_hull_meV_per_atom": 50, "magnetic_order": "none"}, "notes_on_the_results": {"notes": ["At Au, a coarser mesh of k-points changes the gradient by 7%.", "By Löwdin's projections in the DFT code, Au's d orbitals hold 9.70 electrons, and dxy + dx²−y² − (dxz + dyz)/2 − dz² is 0.00, with z along the axis of Vzz. These counts move charge from anions to cations, so they compare only between sites with like neighbours, and to about 0.03 electron. A positive imbalance makes Vzz more positive, but uneven p orbitals, which aren't counted, often outweigh it.", "The gradient at Au is less sure than the known error says. Those of linear gold(I) were 11 to 38% too small, and those of square-planar gold(III) up to 1.9 mm/s off, most of all where the measured one is near zero.", "At Ca1, Ca2, Ag and Zn, a coarser mesh of k-points may change the gradient by up to a quarter, or by 0.04 × 10²¹ V/m² where it is small."]}, "run_times": {"this_property": ["r²SCAN single point with electric field gradients (8 atoms, 2,048 k-points): 53 s on 4 vCPUs (Intel Xeon).", "r²SCAN single point with electric field gradients on a coarser k-mesh as a check (8 atoms, 1,323 k-points): 36 s on 4 vCPUs (Intel Xeon).", "r²SCAN single point (8 atoms, 500 k-points): 38 s on 4 vCPUs (Intel Xeon).", "Together these used 8.5 vCPU-minutes."]}}